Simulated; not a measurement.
{"formula": "Rb5Nb3OF18", "space_group": "I4cm", "property": "relaxed structure and formation energy", "method": {"name": "r²SCAN", "program": "dft", "known_error": "On oxides and halides in our tests, it missed measured formation enthalpies by 0.07 eV per atom and volumes by 1% on average. Its competing phases and elements may have used any of our builds. Put on one zero, their energies agreed within 0.13 meV per atom in nine of ten, but about one magnetic run in fifty ended in another state."}, "notes": ["A learned potential took the relaxation's first steps, and DFT finished it. No distortion of lower symmetry was looked for, except any that an order of spins or orbitals brings, so the crystal may be unstable against one.", "The hull is built from a list of measured and predicted phases of these elements, in the same method. Most of those were relaxed by a learned potential and then loosely by DFT, which in a few left the potential's cell as it was.", "In our tests the cohesive energies of 22 transition metals missed by 0.4 eV per atom on average, and a compound carries its elements' errors in proportion.", "A label such as Rb1 counts that element's sites, in the structure's order.", "The formation energy is relative to bcc Rb, bcc Nb, O₂ molecules and F₂ molecules.", "Our list of phases has no other structure of this formula, so none was compared.", "In a wide-gap oxide of Ti, V, Nb, Ta, Mo or W, the gap in r²SCAN is typically 0 to 15% below the measured edge of absorption, by our tests."], "structure": {"cell": {"a": 15.425, "c": 7.81}, "sites": [["Rb", "4b", 0.5, 0, 0], ["Rb", "16d", 0.0835, 0.2216, 0.2224], ["Nb", "4a", 0, 0, 0.4964], ["Nb", "8c", 0.1558, 0.6558, 0.2621], ["O", "4a", 0, 0, 0.2677], ["F", "8c", 0.1352, 0.6352, 0.5062], ["F", "8c", 0.143, 0.643, 0.0157], ["F", "8c", 0.2396, 0.7396, 0.1719], ["F", "16d", 0.0287, 0.3596, 0.7463], ["F", "16d", 0.0456, 0.1158, 0.5257], ["F", "16d", 0.1101, 0.2311, 0.8328]], "relaxed_in": "r²SCAN", "before_relaxation": {"source": "a calculated one from the Materials Project", "space_group": "I4cm", "cell": {"a": 15.823, "c": 7.974}, "sites": [["Rb", "4b", 0.5, 0, 0], ["Rb", "16d", 0.0835, 0.2232, 0.2279], ["Nb", "4a", 0, 0, 0.4965], ["Nb", "8c", 0.1562, 0.6562, 0.263], ["O", "4a", 0, 0, 0.2699], ["F", "8c", 0.1356, 0.6356, 0.5063], ["F", "8c", 0.1457, 0.6457, 0.0167], ["F", "8c", 0.2404, 0.7404, 0.1821], ["F", "16d", 0.0298, 0.3599, 0.7445], ["F", "16d", 0.0448, 0.1151, 0.527], ["F", "16d", 0.109, 0.2322, 0.8316]]}}, "values": {"formation_energy_eV_per_atom": -3.366, "energy_above_hull_meV_per_atom": 0, "cohesive_energy_eV_per_atom": 4.91, "band_gap_eV": 4.75, "gap_is_direct": true, "least_direct_gap_eV": 4.75, "density_g_per_cm3": 3.8, "volume_Å3_per_atom": 17.21, "magnetic_order": "none", "dimensions_of_bonding": 3, "is_polar": true, "nearest_neighbours_Å": {"Nb–O": 1.79, "Nb–F": 1.93, "Rb–F": 2.75}, "neighbours": {"Rb1": "12 F at 2.93 to 3.12 Å [distorted RbF₁₂ cuboctahedron]", "Rb2": "10 F at 2.75 to 3.23 Å", "Nb1": "2 O at 1.79 and 2.12 Å and 4 F at 1.93 Å [NbO₂F₄ octahedron, uneven bonds, angles 83 to 97°]", "Nb2": "7 F (1 at 1.94, 4 at 1.96 and 2 at 1.98 Å)", "O": "2 Nb at 1.79 and 2.12 Å (180° apart)", "F1, F2, F5 and F6": "1 Nb at 1.93 to 1.96 Å and 3 Rb at 2.89 to 3.23 Å", "F3": "1 Nb at 1.96 Å and 2 Rb at 2.77 Å", "F4": "1 Nb at 1.98 Å and 3 Rb (1 at 2.75, 1 at 2.93 and 1 at 2.97 Å)"}, "shortest_distances_of_other_pairs_Å": {"Rb–Nb": 3.87, "Rb–Rb": 3.91, "Nb–Nb": 3.91}, "lowest_mixture_of_other_formulas": [{"formula": "Rb2NbF7", "space_group": "P2_1/c", "share_of_atoms": 0.926, "formation_energy_eV_per_atom": -3.376, "structure_is_by_analogy": true}, {"formula": "NbO2F", "space_group": "P3_121", "share_of_atoms": 0.074, "formation_energy_eV_per_atom": -3.098, "structure_is_from": "our own calculations"}], "energy_above_that_mixture_meV_per_atom": -11}, "notes_on_the_results": {"notes": ["Through its 2 O and 4 F, Nb1 shares corners with 2 Nb (Nb–O–Nb 180°). Through its 7 F, Nb2 shares no corner. That count leaves out Rb.", "The relaxed crystal is itself among the listed phases, one from the Materials Project, and the Materials Project or the COD lists a sample in its space group.", "No moments survive from a start with parallel spins.", "The band gap is direct, at the zone-boundary point k = (1, 0, 0). The conduction bands are as low at the zone-boundary point k = (0.5, 0.5, 0), to within 0.01 eV. Here k is in the reciprocal axes of the conventional cell."]}, "run_times": {"relaxation_and_ground_state": ["The learned potential PET-MAD, first guess at the structure, which DFT may not use (54 atoms): 13 s on 4 vCPUs (Intel Xeon).", "r²SCAN single point, 2 runs (54 atoms): 22 s (45 k-points) and 26 s (3×3×3 k-mesh, spin-polarised) on 16 vCPUs (AMD EPYC).", "r²SCAN relaxation (54 atoms, 3×3×3 k-mesh, 6 steps): 28 s on 16 vCPUs (AMD EPYC).", "r²SCAN single point with band energies, 2 runs (54 atoms, 3×3×3 k-mesh): 46 s (bands at 27 k-points) and 56 s (bands at 36 k-points) on 16 vCPUs (AMD EPYC).", "Together these used 48 vCPU-minutes."]}}